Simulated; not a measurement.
{"formula": "BiAuSeS", "space_group": "R3m", "property": "refractive index and optical absorption", "method": {"name": "r²SCAN+rVV10 by independent particles, moved to HSE06's gap, without excitons, local fields, phonons or spin–orbit coupling", "program": "dft", "known_error": "In our tests on 54 crystals with direct gaps over 1.2 eV, it missed the refractive index measured below the gap by 3% on average, while Abbe numbers were about a quarter too high, and absorption near the edge was often only half the measured."}, "notes": ["If p, d or f levels of Bi and Au form a band edge, spin–orbit coupling mixes them, which can shrink the spread between polarisations.", "The onsets share the error of HSE06's gap. In our tests on 56 compounds of Tl, Pb or Bi, HSE06 without spin–orbit coupling missed the measured gap by 0.5 eV on average, and was usually too wide.", "The remaining notes are on the crystal's structure and ground state.", "Without spin–orbit coupling, the gap in r²SCAN+rVV10 of a compound of Pb, Bi or Po can be far wider than the real one, as it is in PbTe and Bi₂Te₃.", "With spin–orbit coupling a gap in r²SCAN+rVV10 is usually too narrow, so it needn't be nearer the real one than the gap without."], "caution": "Some of these results are doubtful; see the notes after them.", "structure": {"cell": {"a": 4.242, "c": 22.924}, "sites": [["Bi", "3a", 0, 0, 0], ["Au", "3a", 0, 0, 0.4933], ["Se", "3a", 0, 0, 0.5974], ["S", "3a", 0, 0, 0.3946]], "relaxed_in": "r²SCAN+rVV10", "starting_structure": "a calculated one from the Alexandria database"}, "values": {"refractive_index_at_long_wavelengths": 3.04, "electronic_permittivity": 9.25, "refractive_index_at_589_nm": 3.63, "refractive_index_at_589_nm_by_polarisation": {"across c": 3.63, "along c": 3.62}, "birefringence_at_long_wavelengths": 0.217, "birefringence_at_589_nm": 0.006, "abbe_number": null, "onset_of_direct_absorption_at_1_per_μm_eV": 2.16, "onset_above_band_gap_eV": 0.82, "onset_of_direct_absorption_at_10_per_μm_eV": 2.65, "direct_absorption_at_589_nm_per_μm": 0, "efficiency_of_an_ideal_solar_cell_0.5_μm_thick_by_direct_absorption_percent": 10.4}, "ground_state": {"method": "r²SCAN+rVV10", "program": "dft", "energy_above_hull_meV_per_atom": 126, "magnetic_order": "none"}, "notes_on_the_results": {"notes": ["Every transition is moved up by 0.49 eV, which makes the least direct gap 2.14 eV, as in HSE06. The band gap in HSE06 is 1.34 eV, and without phonons nothing is absorbed between the two.", "The transition across r²SCAN+rVV10's least direct gap, at Γ, is allowed: its Kane energy 2|p|²/m is 5.75 eV, as a mean over polarisations (8.6 across c and 0.00 along c). That is summed over the 2 transitions within about 0.03 eV of the lowest.", "Some polarisation reaches 1 per μm at 2.15 eV, and at 2.70 eV all of them do, a spread of 0.55 eV. By axis, it is first reached at 2.15 eV across c and 2.70 eV along c.", "Up to 9 eV, the mean ε₂, smoothed by 0.1 eV, has peaks of 18 at 3.5 eV and 18 at 4.2 eV.", "The mean index rises by 0.6367 from 656 to 486 nm, for an Abbe number of 4.1, which doesn't count, since the crystal absorbs at or near those wavelengths.", "Sunlight (AM1.5G) offers 35.0 mA/cm² above the band gap of 1.34 eV, of which a film 500 nm thick on a mirror, with no reflection at its front, absorbs 11.2 by direct transitions. With only the radiative loss of a perfect absorber with that gap, a film's efficiency would be 10.4%. With so indirect a gap a real film also absorbs with a phonon's help, as silicon does, and could be far more efficient.", "Spin–orbit coupling, which is left out, narrows the least direct gap by 0.76 eV, and may move the onsets by as much. The absorption at 589 nm could then be much stronger. A solar cell's efficiency could be far from this one."]}, "run_times": {"this_property": ["HSE06 single point with band energies (4 atoms, 196 k-points, bands at 4 k-points): 27 s on 16 vCPUs (AMD EPYC).", "r²SCAN+rVV10 single point with independent-particle optics, 2 runs (4 atoms, 338 k-points): 20 s (1 k-point for the optics, 9 empty bands) and 14 min (22 empty bands, k·p interpolation between the k-points) on 4 vCPUs (AMD EPYC).", "Together these used 64 vCPU-minutes."]}}